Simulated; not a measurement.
{"material": "ZrSi on N-terminated diamond(001)", "family": "contacts to diamond", "design": {"semiconductor": "diamond", "face": "(001)", "contact": "ZrSi", "termination": "N"}, "name": "ZrSi on N-terminated diamond(001)", "semiconductor": "diamond", "semiconductor_face": "(001)", "contact": "ZrSi", "contact_structure": "FeB type", "contact_space_group": "Pnma", "spin": "none, so any magnetic order is left out", "terminating_element": "N", "segregated_element": null, "method": "Periodic cells of alternating semiconductor and contact, each with two interfaces and its own orientation of the contact, which takes the strain. The learned potential PET-MAD chose each cell's endings and arrangement. Our DFT code then relaxed all but the semiconductor's middle in r²SCAN (PAW, 480 eV). A barrier joins r²SCAN's Fermi level to the bulk's HSE06 band edges through the electrostatic potential in that middle, with spin–orbit coupling in the valence edge. It and the interface energy are means of the cell's two interfaces. The interface energy is against the bulk semiconductor and the strained contact, whose strain energy is the learned potential's, at the chemical potentials given, which are in the middle of any range that is left free, and against the pure element for any added atoms. That with no reservoir has each cell at the potentials that favour it least, of those that the two crystals allow. A relaxation has settled once its forces are under 0.12 eV/Å and the next step promises under 0.03 eV, or once they are under 0.35 eV/Å and two steps have gained under 0.03 eV.", "check_against_measurements": {"summary": "This method failed its comparison with measurements on such contacts. Against published hole barriers of 38 contacts on bare or terminated diamond, it was 0.62 eV off (root mean square), and 0.31 eV too high on average. The difference between two contacts or terminations was 0.66 eV off, which ties with the 0.67 eV of predicting none. Compounds and interface energies are unchecked. That comparison came before terminated faces were made to keep their order, and a rerun of most of those cases was no better. The calculated gap is 5.30 eV, against a measured 5.47 (as quoted by Baumann and Nemanich, Journal of Applied Physics 83, 2072, 1998). So these values are this method's, and aren't known to be a real contact's.", "properties": {}}, "notes": ["with one cell, the barrier is that of the arrangement found, and another search could give a different one", "every interface is clean and at 0 K; the search lets the outer 3 to 4 Å of each crystal mix, which for a reactive metal can take up most or all of the contact, as that may be only 11 Å thick", "the search is short and can miss the lowest arrangement, and the barriers have no image lowering or band bending", "the k-mesh is shifted to leave out the zone's centre, so states at a band's very edge aren't sampled; a negative barrier means that the Fermi level lies in the band, and its size is rough", "VASP supplied the band edges' small steps from the k-mesh to the true extrema, and the spin–orbit shift", "each face has one terminating atom for each of its outer atoms, and the search favoured arrangements that keep that layer on it under the contact"], "electron_barrier_eV": 3.78, "hole_barrier_eV": 1.51, "hse06_band_gap_eV": 5.3, "interface_energy_J_per_m2": 2.14, "interface_energy_with_no_reservoir_J_per_m2": 2.97, "values_are": "means over the cells", "cells_without_a_result": 0, "barrier_standard_error_eV": 0.17, "barrier_standard_error_is": "from the 0.17 eV by which such a contact's cells usually scatter", "chemical_potentials_against_the_elements_eV": {"C": 0.0, "Zr": -0.99, "Si": -0.99}, "cells": [{"contact_face": "(100)", "contact_strains_percent": [-0.4, -5.3], "area_angstrom2": 38.0, "formula": "C120N12Si16Zr20", "electron_barrier_eV": 3.78, "hole_barrier_eV": 1.51, "interface_energy_J_per_m2": 2.14, "k_mesh": [6, 4, 1], "largest_force_eV_per_angstrom": 0.343, "relaxation_settled": true, "thickest_mixed_layer_angstrom": 0.0, "contact_atoms": 36, "contact_atoms_over_3.6_angstrom_from_the_semiconductors": 28, "structure_from_the_learned_potential": {"lattice_angstrom": [[5.035, 0.0, 0.0], [0.0, 7.553, 0.0], [2.527, 1.883, 36.524]], "species": ["Si", "Si", "Si", "Si", "Zr", "Zr", "Zr", "Zr", "N", "N", "N", "N", "N", "N", "C", "C", "C", "C", "C", "C", "C", "C", "C", "C", "C", "C", "C", "C", "C", "C", "C", "C", "C", "C", "C", "C", "C", "C", "C", "C", "C", "C", "C", "C", "C", "C", "C", "C", "C", "C", "C", "C", "C", "C", "C", "C", "C", "C", "C", "C", "C", "C", "C", "C", "C", "C", "C", "C", "C", "C", "C", "C", "C", "C", "C", "C", "C", "C", "C", "C", "C", "C", "C", "C", "C", "C", "C", "C", "C", "C", "C", "C", "C", "C", "C", "C", "C", "C", "C", "C", "C", "C", "C", "C", "C", "C", "C", "C", "C", "C", "C", "C", "C", "C", "C", "C", "C", "C", "C", "C", "C", "C", "C", "C", "C", "C", "C", "C", "C", "C", "C", "C", "C", "C", "N", "N", "N", "N", "N", "N", "Zr", "Zr", "Zr", "Zr", "Si", "Si", "Si", "Si", "Zr", "Zr", "Zr", "Zr", "Si", "Si", "Si", "Si", "Zr", "Zr", "Zr", "Zr", "Si", "Si", "Si", "Si", "Zr", "Zr", "Zr", "Zr"], "cartesian_positions_angstrom": [[0.948, 4.053, -12.648], [0.944, 0.408, -12.568], [2.432, 6.06, -12.304], [2.482, 2.157, -12.014], [4.892, 6.007, -11.051], [4.965, 2.235, -10.474], [2.445, 4.255, -10.387], [2.267, 7.556, -9.976], [1.177, 5.67, -9.424], [3.764, 6.317, -8.895], [3.782, 3.712, -8.851], [3.773, 1.261, -8.835], [1.188, 3.57, -8.796], [1.21, 1.333, -8.727], [1.18, 4.9, -8.17], [3.762, 5.039, -8.047], [3.824, 0.007, -8.002], [3.755, 2.505, -7.978], [1.286, 0.165, -7.948], [1.261, 2.5, -7.922], [2.482, 5.025, -7.192], [5.012, 5.034, -7.171], [0.028, 7.536, -7.126], [2.533, 0.023, -7.101], [5.016, 2.498, -7.068], [2.528, 2.507, -7.064], [2.509, 6.285, -6.268], [0.016, 6.282, -6.251], [2.499, 3.787, -6.241], [5.022, 3.781, -6.236], [-0.005, 1.247, -6.205], [2.543, 1.258, -6.183], [3.778, 6.276, -5.368], [1.266, 6.286, -5.348], [3.764, 3.789, -5.342], [1.248, 3.774, -5.34], [1.257, 1.245, -5.315], [3.79, 1.247, -5.304], [3.774, 5.039, -4.452], [1.262, 7.543, -4.444], [3.775, 7.531, -4.451], [3.781, 2.519, -4.442], [1.26, 5.027, -4.455], [1.255, 2.514, -4.442], [2.518, 0.0, -3.561], [2.518, 2.518, -3.561], [2.518, 5.036, -3.561], [0.0, 0.0, -3.561], [0.0, 2.518, -3.561], [0.0, 5.036, -3.561], [2.518, 1.259, -2.67], [2.518, 3.777, -2.67], [2.518, 6.294, -2.67], [0.0, 1.259, -2.67], [0.0, 3.777, -2.67], [5.036, 6.294, -2.67], [3.777, 6.294, -1.78], [3.777, 1.259, -1.78], [3.777, 3.777, -1.78], [1.259, 6.294, -1.78], [1.259, 1.259, -1.78], [1.259, 3.777, -1.78], [3.777, 7.553, -0.89], [3.777, 2.518, -0.89], [3.777, 5.036, -0.89], [1.259, 7.553, -0.89], [1.259, 2.518, -0.89], [1.259, 5.036, -0.89], [0.0, 5.036, 0.0], [0.0, 0.0, 0.0], [0.0, 2.518, 0.0], [2.518, 5.036, 0.0], [2.518, 0.0, 0.0], [2.518, 2.518, 0.0], [0.0, 6.294, 0.89], [0.0, 1.259, 0.89], [0.0, 3.777, 0.89], [2.518, 6.294, 0.89], [2.518, 1.259, 0.89], [2.518, 3.777, 0.89], [1.259, 3.777, 1.78], [1.259, 6.294, 1.78], [1.259, 1.259, 1.78], [3.777, 3.777, 1.78], [3.777, 6.294, 1.78], [3.777, 1.259, 1.78], [1.259, 5.036, 2.67], [1.259, 7.553, 2.67], [1.259, 2.518, 2.67], [3.777, 5.036, 2.67], [3.777, 7.553, 2.67], [3.777, 2.518, 2.67], [2.518, 2.518, 3.561], [2.518, 5.036, 3.561], [2.518, 0.0, 3.561], [5.036, 2.518, 3.561], [5.036, 5.036, 3.561], [5.036, 0.0, 3.561], [-0.009, 6.298, 4.446], [2.513, 6.299, 4.451], [2.517, 3.769, 4.447], [-0.009, 3.769, 4.452], [2.515, 1.26, 4.454], [-0.013, 1.263, 4.454], [3.773, 6.299, 5.336], [1.248, 6.296, 5.336], [1.256, 3.769, 5.338], [3.77, 3.77, 5.347], [1.25, 1.263, 5.34], [3.769, 1.262, 5.355], [3.785, 5.032, 6.205], [1.259, 5.028, 6.207], [1.248, 0.01, 6.229], [3.764, 0.012, 6.239], [1.254, 2.51, 6.243], [3.769, 2.509, 6.26], [2.535, 5.038, 7.072], [5.033, 5.032, 7.087], [2.497, 0.01, 7.133], [5.023, 0.008, 7.126], [0.01, 2.509, 7.148], [2.496, 2.519, 7.159], [5.021, 6.28, 7.959], [2.524, 6.284, 7.959], [2.538, 3.808, 7.997], [0.032, 3.767, 8.013], [5.016, 1.26, 8.068], [2.49, 1.253, 8.079], [1.26, 6.279, 8.821], [1.289, 3.945, 8.84], [3.756, 6.278, 8.873], [3.831, 3.786, 8.892], [3.762, 1.265, 8.938], [1.192, 1.126, 9.056], [1.227, 5.111, 9.621], [1.2, 7.354, 9.687], [3.777, 5.034, 9.725], [3.778, 7.49, 9.738], [3.785, 2.543, 9.786], [1.184, 1.887, 10.318], [2.274, 3.77, 10.87], [2.445, 0.467, 11.28], [4.968, 5.994, 11.377], [4.894, 2.227, 11.944], [2.486, 5.924, 12.907], [2.438, 2.277, 13.197], [0.953, 4.176, 13.462], [0.952, 0.27, 13.541], [3.604, 4.158, 14.659], [3.573, 0.299, 14.639], [1.044, 2.241, 15.571], [1.083, 5.992, 15.578], [3.507, 2.224, 16.622], [3.528, 6.008, 16.652], [4.926, 4.115, 17.187], [4.925, 0.342, 17.175], [2.345, 4.116, 18.218], [2.339, 0.338, 18.226], [4.859, 2.225, 19.19], [4.861, 6.008, 19.197], [2.407, 2.228, 20.227], [2.409, 6.007, 20.241], [1.013, 4.119, 20.762], [0.993, 0.339, 20.793], [3.605, 4.104, 21.834], [3.566, 0.354, 21.842], [1.086, 2.271, 22.755], [1.059, 5.966, 22.774]]}, "structure_relaxed_in_r2scan": {"lattice_angstrom": [[5.035, 0.0, 0.0], [0.0, 7.553, 0.0], [2.552, 1.919, 36.526]], "species": ["Si", "Si", "Si", "Si", "Zr", "Zr", "Zr", "Zr", "N", "N", "N", "N", "N", "N", "C", "C", "C", "C", "C", "C", "C", "C", "C", "C", "C", "C", "C", "C", "C", "C", "C", "C", "C", "C", "C", "C", "C", "C", "C", "C", "C", "C", "C", "C", "C", "C", "C", "C", "C", "C", "C", "C", "C", "C", "C", "C", "C", "C", "C", "C", "C", "C", "C", "C", "C", "C", "C", "C", "C", "C", "C", "C", "C", "C", "C", "C", "C", "C", "C", "C", "C", "C", "C", "C", "C", "C", "C", "C", "C", "C", "C", "C", "C", "C", "C", "C", "C", "C", "C", "C", "C", "C", "C", "C", "C", "C", "C", "C", "C", "C", "C", "C", "C", "C", "C", "C", "C", "C", "C", "C", "C", "C", "C", "C", "C", "C", "C", "C", "C", "C", "C", "C", "C", "C", "N", "N", "N", "N", "N", "N", "Zr", "Zr", "Zr", "Zr", "Si", "Si", "Si", "Si", "Zr", "Zr", "Zr", "Zr", "Si", "Si", "Si", "Si", "Zr", "Zr", "Zr", "Zr", "Si", "Si", "Si", "Si", "Zr", "Zr", "Zr", "Zr"], "cartesian_positions_angstrom": [[0.881, 4.039, -12.639], [0.875, 0.346, -12.554], [2.392, 6.008, -12.319], [2.416, 2.138, -12.054], [4.87, 5.979, -11.029], [4.986, 2.163, -10.499], [2.419, 4.212, -10.381], [2.264, 7.533, -9.986], [1.197, 5.665, -9.428], [3.758, 6.325, -8.896], [3.758, 3.725, -8.856], [3.766, 1.254, -8.85], [1.181, 3.561, -8.808], [1.213, 1.309, -8.756], [1.183, 4.889, -8.174], [3.755, 5.044, -8.046], [3.832, 0.01, -7.99], [3.756, 2.498, -7.988], [1.29, 0.147, -7.947], [1.256, 2.477, -7.942], [2.475, 5.028, -7.194], [5.013, 5.029, -7.179], [0.037, 7.545, -7.119], [2.541, 0.036, -7.102], [5.02, 2.489, -7.078], [2.52, 2.503, -7.076], [2.501, 6.294, -6.273], [0.012, 6.282, -6.26], [2.504, 3.782, -6.238], [5.02, 3.773, -6.241], [-0.003, 1.248, -6.195], [2.54, 1.263, -6.186], [3.771, 6.284, -5.372], [1.261, 6.289, -5.361], [3.769, 3.788, -5.342], [1.246, 3.787, -5.342], [1.264, 1.248, -5.321], [3.782, 1.249, -5.31], [3.774, 5.04, -4.459], [1.259, 7.542, -4.448], [3.777, 7.538, -4.45], [3.777, 2.518, -4.448], [1.258, 5.044, -4.456], [1.26, 2.516, -4.452], [2.518, 0.0, -3.561], [2.518, 2.518, -3.561], [2.518, 5.036, -3.561], [0.0, 0.0, -3.561], [0.0, 2.518, -3.561], [0.0, 5.036, -3.561], [2.518, 1.259, -2.67], [2.518, 3.777, -2.67], [2.518, 6.294, -2.67], [0.0, 1.259, -2.67], [0.0, 3.777, -2.67], [5.036, 6.294, -2.67], [3.777, 6.294, -1.78], [3.777, 1.259, -1.78], [3.777, 3.777, -1.78], [1.259, 6.294, -1.78], [1.259, 1.259, -1.78], [1.259, 3.777, -1.78], [3.777, 7.553, -0.89], [3.777, 2.518, -0.89], [3.777, 5.036, -0.89], [1.259, 7.553, -0.89], [1.259, 2.518, -0.89], [1.259, 5.036, -0.89], [0.0, 5.036, 0.0], [0.0, 0.0, 0.0], [0.0, 2.518, 0.0], [2.518, 5.036, 0.0], [2.518, 0.0, 0.0], [2.518, 2.518, 0.0], [0.0, 6.294, 0.89], [0.0, 1.259, 0.89], [0.0, 3.777, 0.89], [2.518, 6.294, 0.89], [2.518, 1.259, 0.89], [2.518, 3.777, 0.89], [1.259, 3.777, 1.78], [1.259, 6.294, 1.78], [1.259, 1.259, 1.78], [3.777, 3.777, 1.78], [3.777, 6.294, 1.78], [3.777, 1.259, 1.78], [1.259, 5.036, 2.67], [1.259, 7.553, 2.67], [1.259, 2.518, 2.67], [3.777, 5.036, 2.67], [3.777, 7.553, 2.67], [3.777, 2.518, 2.67], [2.518, 2.518, 3.561], [2.518, 5.036, 3.561], [2.518, 0.0, 3.561], [5.036, 2.518, 3.561], [5.036, 5.036, 3.561], [5.036, 0.0, 3.561], [0.001, 6.302, 4.447], [2.518, 6.3, 4.447], [2.518, 3.769, 4.454], [0.003, 3.77, 4.449], [2.52, 1.261, 4.455], [-0.0, 1.261, 4.459], [3.778, 6.299, 5.334], [1.261, 6.298, 5.336], [1.259, 3.776, 5.342], [3.781, 3.771, 5.339], [1.262, 1.259, 5.35], [3.775, 1.26, 5.352], [3.788, 5.034, 6.205], [1.266, 5.036, 6.218], [1.255, 0.004, 6.24], [3.771, 0.01, 6.238], [1.263, 2.514, 6.248], [3.778, 2.511, 6.253], [2.547, 5.044, 7.083], [5.036, 5.033, 7.094], [2.51, 0.015, 7.137], [5.025, 0.014, 7.132], [0.012, 2.513, 7.148], [2.511, 2.52, 7.156], [5.024, 6.28, 7.968], [2.522, 6.288, 7.969], [2.548, 3.81, 7.993], [0.045, 3.774, 8.009], [5.02, 1.265, 8.074], [2.489, 1.263, 8.09], [1.261, 6.264, 8.837], [1.298, 3.927, 8.839], [3.76, 6.288, 8.875], [3.842, 3.801, 8.881], [3.766, 1.273, 8.945], [1.193, 1.127, 9.068], [1.214, 5.09, 9.645], [1.19, 7.352, 9.701], [3.777, 5.047, 9.741], [3.766, 7.506, 9.752], [3.764, 2.559, 9.786], [1.204, 1.903, 10.321], [2.277, 3.773, 10.878], [2.433, 0.459, 11.272], [5.002, 5.962, 11.384], [4.884, 2.226, 11.927], [2.436, 5.938, 12.946], [2.414, 2.255, 13.212], [0.896, 4.149, 13.445], [0.902, 0.289, 13.533], [3.559, 4.138, 14.698], [3.538, 0.273, 14.678], [1.036, 2.246, 15.576], [1.057, 5.987, 15.554], [3.49, 2.211, 16.641], [3.502, 5.992, 16.66], [4.927, 4.11, 17.188], [4.931, 0.33, 17.179], [2.348, 4.107, 18.228], [2.342, 0.325, 18.238], [4.861, 2.218, 19.185], [4.869, 5.995, 19.189], [2.411, 2.225, 20.228], [2.419, 5.993, 20.243], [0.985, 4.105, 20.76], [0.977, 0.326, 20.778], [3.583, 4.099, 21.871], [3.558, 0.357, 21.843], [1.052, 2.254, 22.719], [1.03, 5.944, 22.737]]}}], "notes_on_the_results": {"notes": ["the search could add or remove atoms at the chemical potentials given, as if from a reservoir, and the interface energy includes what that gained; had the two crystals been their only source, with pure elements left over, the same cells would give 2.97 J/m², or less if those elements reacted in turn"]}, "run_times": ["structure search with the learned potential PET-MAD, 3 runs (168 to 221 atoms): 1,552 to 2,665 s each on 16 vCPUs (AMD EPYC).", "r²SCAN relaxation in our DFT code (168 atoms): 248 s on 16 vCPUs (AMD EPYC).", "r²SCAN single point in our DFT code (168 atoms): 532 s on 16 vCPUs (Intel Xeon)."]}